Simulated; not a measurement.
{"formula": "AgCu2PS4", "space_group": "Pmn2_1", "property": "pair of antisites", "of": {"defect": "Ag and Cu on each other's sites", "charge": 0}, "method": {"name": "r²SCAN supercell, relaxed in a fixed cell", "program": "dft", "known_error": "It wasn't checked against measurement; in seven tests a larger cell changed it by up to 0.34 eV, and may change it by more where the two atoms aren't neighbours or leave their sites."}, "notes": ["Two nearby atoms of unlike elements, from among Ag and Cu, were exchanged in a supercell of 64 atoms that repeats every 11.6 Å, and all atoms were relaxed in the fixed cell.", "Only the neutral defect was calculated, though in a crystal with a gap a charged one may cost less.", "The remaining notes are on the crystal's structure and ground state.", "r²SCAN puts Cu's and Ag's filled d levels too high, so such a compound's gap is typically 0.6 to 1.1 eV too narrow, and can close."], "structure": {"cell": {"a": 7.634, "b": 6.267, "c": 6.176}, "sites": [["Ag", "2a", 0, 0.1481, 0], ["Cu", "4b", 0.2486, 0.3189, 0.501], ["P", "2a", 0, 0.813, 0.5087], ["S", "2a", 0, 0.1344, 0.5936], ["S", "2a", 0, 0.7789, 0.1741], ["S", "4b", 0.2204, 0.6624, 0.6334]], "relaxed_in": "r²SCAN", "starting_structure": "a calculated one from the Materials Project"}, "values": {"energy_to_exchange_two_nearby_atoms_eV": 0.29}, "ground_state": {"method": "r²SCAN", "program": "dft", "energy_above_hull_meV_per_atom": 0, "magnetic_order": "none"}, "notes_on_the_results": {"notes": ["The cheapest pair is Ag–Cu (3.85 Å), whose exchange takes 0.29 eV.", "The mean distance to the atoms that were nearest to each site goes from 2.55 to 2.35 Å with Cu on Ag's site (4 S) and from 2.29 to 2.50 Å with Ag on Cu's site (4 S).", "The crystal's gap in r²SCAN is 1.52 eV, and the swap leaves no level deep in it, and no free electrons or holes.", "A learned potential (PET-OMat) gave DFT its first guesses, and found no other low minimum by pushing the atoms around this pair, leaving aside any in which it goes back. Also relaxed: Ag–Cu (3.78 Å), 0.02 eV higher; Ag–Cu (3.77 Å), 0.03 eV higher; Ag–Cu (3.50 Å), 0.07 eV higher."]}, "run_times": {"this_property": ["The learned potential PET-OMat, relaxations of a supercell with an antisite pair (64 atoms, 4 defect positions): 26 s on 16 vCPUs (Intel Xeon).", "r²SCAN relaxation in a fixed cell, 5 runs (64 atoms, 8 k-points): from 26 s (4 steps) to 45 s (5 steps) on 16 vCPUs (AMD EPYC), summing to 3.2 min.", "r²SCAN single point, 12 runs (64 atoms): from 39 s (16 k-points) to 53 s (8 k-points, spin-polarised) on 16 vCPUs (AMD EPYC), summing to 9.3 min.", "r²SCAN single point, 2 runs (16 atoms): 11 s (32 k-points) and 16 s (64 k-points) on 4 vCPUs (AMD EPYC).", "Together these used 3.5 vCPU-hours.", "Its runs, timed or not, include those on the perfect crystal."]}}